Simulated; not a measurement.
{"formula": "BaZr4(PO4)6", "space_group": "R-3", "property": "lattice thermal conductivity", "of": {"temperature_K": 300}, "method": {"name": "the phonons' Boltzmann equation with three-phonon, four-phonon and isotope scattering, and wave-like tunnelling between branches, on forces from r²SCAN", "program": "The DFT code, and phono3py 4.13, with our own scripts for the force constants, the four-phonon rates and the isotopes' scattering", "known_error": "In our test of r²SCAN near 300 K on 44 crystals that are bonded in three dimensions, it lay typically 13% above single crystals' measured values and 50% above polycrystals', and one in ten was off by a factor of 2. Our first tests had four-phonon rates from the quartic constants alone. With this record's method, on r²SCAN's or r²SCAN+rVV10's forces from the DFT code, 68 crystals' conductivities near 300 K lay a median of 12% above their measured values, and missed them by a factor of 1.3 on average. Most of those have no molecular ion."}, "notes": ["The conductivity is a mean over directions, for the perfect lattice as it is at 0 K, whether or not that survives to this temperature.", "The force constants were fitted to the forces in 48 randomly displaced supercells, with Born charges found by perturbation theory with r²SCAN.", "The strongest bonds set the cubic forces' share, which says little of a loosely held atom.", "The carriers' medians are weighted by the heat that each mode carries, and that of the free path needn't be the product of the other two. These medians follow whichever modes still carry the heat, so more scattering can raise them.", "Branches are counted from the lowest at each wavevector.", "The phonons' mesh has 225 wavevectors, and a listed mode's share of the heat is that of all its equivalent wavevectors together. The modes nearest Γ also stand for the longer waves that the mesh misses, so their shares, and those of the lowest frequencies, depend on the mesh. The four-phonon rates are sampled at random, so the lifetime and share of a mode that is scattered mostly that way can be far off.", "Tunnelling between branches is in the conductivity, and is left out of the shares of the heat and of the medians.", "The grains' walls are taken to scatter every phonon. The values by axis within one grain have the bulk crystal's tunnelling.", "Wavevectors q are in the reciprocal axes of the conventional cell.", "The remaining notes are on the crystal's structure and ground state.", "The gap in r²SCAN is typically 20 to 30% too narrow, by our tests."], "caution": "Some of these results are doubtful; see the notes after them.", "structure": {"cell": {"a": 8.673, "c": 24.121}, "sites": [["Ba", "3a", 0, 0, 0], ["Zr", "6c", 0, 0, 0.1509], ["Zr", "6c", 0, 0, 0.3522], ["P", "18f", 0.0049, 0.2885, 0.7483], ["O", "18f", -0.0201, 0.1818, 0.8013], ["O", "18f", -0.0047, 0.8129, 0.9073], ["O", "18f", 0.0733, 0.223, 0.7002], ["O", "18f", 0.0573, 0.2194, 0.3989]], "relaxed_in": "r²SCAN", "starting_structure": "a measured one from the Crystallography Open Database"}, "values": {"conductivity_W_per_m_K": 1.2, "conductivity_by_axis_W_per_m_K": {"a": 1.2, "b": 1.2, "c": 1.3}, "isotopically_pure_conductivity_W_per_m_K": 1.2, "conductivity_in_100_nm_grains_W_per_m_K": 1.2, "conductivity_by_axis_within_one_100_nm_grain_W_per_m_K": {"a": 1.1, "b": 1.1, "c": 1.2}, "frequency_below_which_heat_is_carried_in_100_nm_grains_cm-1": {"50%": 97, "90%": 300}, "percent_of_heat_by_the_lowest_three_branches_in_100_nm_grains": 22, "lattice_thermal_diffusivity_mm2_per_s": 0.66, "isochoric_heat_capacity_MJ_per_m3_K": 1.83, "heat_carriers": {"median_free_path_nm": 2.2, "median_speed_km_per_s": 1.9, "median_lifetime_ps": 1.4, "percent_of_heat_capacity_that_carries_half_the_heat": 4.7}, "frequency_below_which_heat_is_carried_cm-1": {"50%": 92, "90%": 294}, "percent_of_heat_by_frequency_cm-1": {"0 to 50": 17, "50 to 100": 36, "100 to 150": 17, "150 to 200": 9, "200 to 250": 8, "250 to 300": 4, "300 to 350": 2, "350 to 400": 5, "over 400": 3}, "percent_of_heat_by_branch": {"1": 3, "2": 7, "3": 13, "4": 10, "5": 11, "6": 2, "7 to 105": 54}, "modes_that_carry_the_most_heat": [{"branch": 5, "at": "q = (1/5, 0, 1/3)", "equivalent_wavevectors": 6, "frequency_cm-1": 56, "speed_km_per_s": 4.5, "lifetime_ps": 3.1, "percent_of_heat": 3.2}, {"branch": 2, "at": "q = (1/5, 0, 0)", "equivalent_wavevectors": 6, "frequency_cm-1": 36, "speed_km_per_s": 4.0, "lifetime_ps": 3.2, "percent_of_heat": 3.2}, {"branch": 3, "at": "q = (0, 0, 1/3)", "equivalent_wavevectors": 2, "frequency_cm-1": 31, "speed_km_per_s": 6.5, "lifetime_ps": 6.5, "percent_of_heat": 2.6}, {"branch": 5, "at": "q = (0, 1/5, 1/3)", "equivalent_wavevectors": 6, "frequency_cm-1": 65, "speed_km_per_s": 4.7, "lifetime_ps": 1.7, "percent_of_heat": 2.0}, {"branch": 2, "at": "q = (0, 1/5, 1/3)", "equivalent_wavevectors": 6, "frequency_cm-1": 30, "speed_km_per_s": 2.7, "lifetime_ps": 3.4, "percent_of_heat": 1.3}, {"branch": 4, "at": "q = (0, 1/5, 1)", "equivalent_wavevectors": 6, "frequency_cm-1": 64, "speed_km_per_s": 3.8, "lifetime_ps": 2.6, "percent_of_heat": 1.2}, {"branch": 2, "at": "q = (1/5, 0, 1/3)", "equivalent_wavevectors": 6, "frequency_cm-1": 33, "speed_km_per_s": 2.4, "lifetime_ps": 3.0, "percent_of_heat": 0.9}, {"branch": 3, "at": "q = (0, 1/5, 2/3)", "equivalent_wavevectors": 6, "frequency_cm-1": 46, "speed_km_per_s": 3.0, "lifetime_ps": 2.4, "percent_of_heat": 0.9}], "heat_capacity_weighted_anharmonic_linewidth_percent_of_frequency": 3.2, "cubic_forces_at_classical_thermal_displacements_percent_of_harmonic": 13, "four_phonon_percent_of_heat_carrying_phonons_scattering": 17, "tunnelling_percent_of_conductivity": 42}, "ground_state": {"method": "r²SCAN", "program": "dft", "energy_above_hull_meV_per_atom": 0, "magnetic_order": "none"}, "notes_on_the_results": {"notes": ["The isotopes' scattering is by Tamura's formula, with each atom's density of modes from our own sum over 9,523 wavevectors, in place of phono3py's widths.", "The four-phonon rates are our own sum of the golden rule. Beside the quartic constants, their amplitude has the cubic ones in second order, which cancel much of the quartic term where stiff bonds swing.", "Resonances, which the three-phonon rates already count, are subtracted from the four-phonon ones, and a rate that then falls below zero is set to zero.", "The conductivity along c may not be converged, since the mesh of phonons has no more wavevectors along c than the coarser one that checks it.", "The conductivity would be 26% higher without four-phonon scattering, and unchanged in the relaxation-time approximation.", "Our own correction for the longest sound waves, which phono3py's mesh samples poorly, gives 3% of the conductivity.", "Tunnelling isn't calculated again for the mean values without four-phonon scattering, with one isotope of each element and in grains, but is held at 0.50 W/(m K).", "By the fitted force constants, the lowest optical mode at Γ is 40 cm⁻¹, moving the atoms mostly perpendicular to c, with 76% of its kinetic energy on Ba and 16% on O; and the lowest mode of the waves that double the cell, at q = (0, 0, 3/2), is 18 cm⁻¹, moving the atoms mostly perpendicular to c, with 81% of its kinetic energy on Ba and 14% on O. Under 40 cm⁻¹ the fit can be off by tens of cm⁻¹, and can hide a weak instability.", "A separate calculation of its harmonic spectrum, by frozen waves, found no imaginary mode at its own wavevectors."]}, "run_times": {"this_property": ["Drawing of randomly displaced supercells: 3 s on 4 vCPUs (Intel Xeon).", "r²SCAN single point, 52 runs: from 9 s (105 atoms, 2 k-points) to 47 s (175 atoms, 4 k-points) on 16 vCPUs (AMD EPYC), summing to 19 min.", "r²SCAN DFPT permittivity and Born charges with their ground state (35 atoms, 25 k-points, further k-points of its own for the field's response): 22 s on 16 vCPUs (AMD EPYC).", "phono3py and our own script, phonon Boltzmann transport with three-phonon scattering and randomly sampled four-phonon processes, after a fit of force constants to given forces (35 atoms, 225 three-phonon q-points): 20 min on 16 vCPUs (Intel Xeon).", "Together these used 11 vCPU-hours."]}}